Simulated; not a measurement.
{"formula": "Y2TaNbGe2", "space_group": "P-4m2", "property": "optical response and colour of a metal", "method": {"name": "r²SCAN", "program": "dft", "known_error": "In our tests on 21 metals, its reflectance near 633 nm missed the measured one by 4 percentage points in the median, but by 19 to 28 in copper, TiN and AuAl₂, and in an earlier test by 38 in VN."}, "notes": ["The spectrum is that of independent particles, without local fields or spin–orbit coupling. The free electrons' damping isn't calculated, but taken as 0.1 eV. The transitions between bands are smeared by 0.1 eV, and their lifetimes, which would smooth peaks and dips, are left out.", "A reflectance is a flat surface's at normal incidence, and the colour is that of its mirror reflection in daylight. They and ε are means over polarisations. The film is free-standing and has that mean ε, and the sunlight is AM1.5G. The sphere is far smaller than the wavelength, and a value for a range is a mean over photon energy.", "These are the figures of the magnetic order that is given, and can change much with that order. The plasma energy and colour can be far off if the moments are false.", "The lowest plasmon is taken as the first energy at which ε₁ rises through zero with an ε₂ under 2, or under 5 if that zero is sharp. The strongest peak of energy loss can lie far higher. Over 8 eV ε₁ often grazes zero, so the plasmon can be many eV wide, and another zero could have counted. Its energy hasn't been tested against measurement.", "The remaining notes are on the crystal's structure and ground state.", "r²SCAN can give a metal moments that are too large, or that the real one lacks, and can choose the wrong order."], "values": {"unscreened_plasma_energy_of_free_electrons_eV": 3.36, "least_unscreened_plasma_energy_over_polarisations_eV": 2.07, "polarisation_of_plasmon_and_onset": "across c", "lowest_plasmon_eV": 16.63, "interband_onset_eV": null, "reflectance_percent": {"450 nm": 50, "550 nm": 46, "633 nm": 48, "650 nm": 49}, "permittivity_at_633_nm": {"ε1": 6.8, "ε2": 19}, "interband_ε2": {"0.5 eV": 27, "0.75 eV": 17, "1 eV": 15, "1.25 eV": 16, "1.5 eV": 18, "2 eV": 18, "3 eV": 18, "5 eV": 8.4}, "colour_CIELAB": {"L*": 74, "a*": 2, "b*": -3, "C*": 4}, "sunlight_absorbed_by_an_opaque_piece_percent": 50, "daylight_through_a_10_nm_film_percent": 25, "width_of_hyperbolic_range_eV": 0.0, "absorption_of_a_small_sphere_in_water_um2_per_um3": {"400 to 700 nm": 12, "700 to 1350 nm": 5.1}, "mean_interband_ε2_from_800_to_2500_nm": 17}, "structure": {"cell": {"a": 4.009, "c": 7.897}, "sites": [["Y", "2g", 0, 0.5, 0.3527], ["Ta", "1a", 0, 0, 0], ["Nb", "1b", 0.5, 0.5, 0], ["Ge", "2g", 0, 0.5, 0.7582]], "relaxed_in": "r²SCAN", "starting_structure": "a calculated one from the Open Quantum Materials Database"}, "ground_state": {"method": "r²SCAN", "program": "dft", "energy_above_hull_meV_per_atom": 4, "magnetic_order": "ferromagnetic"}, "notes_on_the_results": {"notes": ["The free electrons' plasma energy is 3.36 eV (3.8 across c and 2.1 along c). The plasmon is given for light polarised across c, where the crystal conducts best. That polarisation's ε₁ first rises through zero at 0.94 eV, but with an ε₂ of 18 that is too damped to count as a plasmon. The lowest zero that is sharp, or has little loss, is the plasmon at 16.63 eV.", "Up to 8 eV, the mean ε₂ of the transitions between bands has local peaks of 21 at 1.8 eV and 9.4 at 7.2 eV. For light polarised across c, the ε₂ of the transitions between bands is already over 1 at 0.3 eV, the lowest energy that is looked at, so no onset is given. A clear window, in which it stays under 1 just above the plasmon, is looked for only where the plasmon lies under 5 eV.", "The absorption of a small sphere of it in water has no strong, clear peak between 0.5 and 5 eV, but rises to 50 μm² per μm³ by 5 eV. The sphere's plasmon needs ε₁ near −3.5 and a small ε₂.", "From 5.23 eV to 6.45 eV, ε₁ is negative for one polarisation and positive for another, and that is the widest of several such stretches. But to count as hyperbolic it has to be larger in size than ε₂ in both, and no such range is 0.05 eV wide. Within that stretch it comes nearest at 5.68 eV, where ε is −1.3 + 8.0i across c and 2.5 + 6.7i along c."]}, "run_times": {"this_property": ["r²SCAN single point with independent-particle optics (6 atoms, 784 k-points, 196-point k-mesh for the optics, 97 bands, k·p interpolation between the k-points, spin-polarised): 1.8 min on 4 vCPUs (AMD EPYC)."]}}